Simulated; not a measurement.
{"material": "amorphous Hf₅₄La₄₆ oxide", "family": "amorphous high-κ oxides", "design": {"base": "Hf", "second": "La", "second_percent": 46, "third": null, "third_percent": 0, "fourth": null, "fourth_percent": 0, "nitrogen": 0}, "nominal_atomic_percent": {"Hf": 19.49, "La": 16.61, "O": 63.9}, "method": "One cell of this glass, which learned potentials quenched from the melt and DFT then relaxed. One cell's values scatter about the glass's. Springs kept the hot anions from pairing. So fast a quench leaves more disorder than a real glass has, and the composition may really crystallise or unmix. VASP then calculated the cells in r²SCAN+rVV10 at one k-point, without spin. A cell counts as relaxed if no force is over 0.15 eV/Å. A learned potential proposes how the ions follow a strain or a field, and directions in which it slides are pinned. That can leave one cell's modulus a fifth too high. The moduli are Voigt's averages, an upper bound. Neighbours are counted within 1.32 times the cation's usual distance to its three nearest anions, and their means are over the cations. The mean bond length averages each kind of bond's median. The formation energy is from the elements' crystals and molecules, whose runs had their own cutoff and k-meshes, with no correction. The electrons' responses are plain r²SCAN's. The spectrum is of independent electrons on a finer mesh, with the empty bands raised by HSE06's shift. Tauc's line is fitted where α is 30,000 to 200,000 per cm, and no gap is given where it ends well below the cells' lowest transitions. The index is at 633 nm, from ε∞ in a finite field, with that spectrum's dispersion.", "check_against_measurements": {"summary": "Against measurements on dense films and bulk glasses of oxides and oxynitrides, this method's mean error, and its root-mean-square error in a change, were: density 1% low and 5% (45 cases); Young's modulus 18% low and 21% (29 cases); index 1% high and 3% (34 cases); dielectric constant κ 3% low and 37% (76 cases); Tauc gap 13% low and 23% (31 cases, and 1 with no value). Over amorphous materials of all sorts, they were 1% high and 2% for 50 bond lengths, and 1% high and 13% for 53 coordination numbers. No formation energy or thermal conductivity was compared.", "properties": {"density": {"bar": "met", "least_change_taken_as_resolved": "12%"}, "Young's modulus": {"bar": "missed, with an error in a change of 21% (23% among films), against a bar of 11% and 64% for predicting no change", "least_change_taken_as_resolved": "26%"}, "refractive index": {"bar": "missed, with an error in a change of 4.1% among films, against a bar of 3.5% and 19% for predicting no change", "least_change_taken_as_resolved": "7%"}, "dielectric constant κ": {"bar": "missed, with an error in a change of 37% (45% among films), against a bar of 15% and 90% for predicting no change", "least_change_taken_as_resolved": "57%"}, "Tauc gap": {"bar": "missed, with an error in a change of 23%, against a bar of 9% and 39% for predicting no change", "least_change_taken_as_resolved": "26%"}, "mean bond length": {"bar": "missed, with an error in a change of 2.7% among films, against a bar of 2% and 22% for predicting no change", "least_change_taken_as_resolved": "4%"}, "mean coordination number": {"bar": "missed, with an error in a change of 13% (15% among films), against a bar of 10% and 69% for predicting no change", "least_change_taken_as_resolved": "17%"}}}, "known_limit": "In the comparison with measurements, five of nine films with much La or Zr had a calculated κ of 1.6 to 1.8 times the measured one, though two of LaLuO₃ had a third too little. So a rise in κ that comes from adding either may not be real.", "atoms_in_the_cell": {"Hf": 19, "La": 16, "O": 62}, "density_g_per_cm3": 7.791, "youngs_modulus_gpa": 103.077, "mean_coordination": 6.571, "mean_bond_length_angstrom": 2.308, "formation_energy_ev_per_atom": -3.755, "static_dielectric_constant": 24.814, "refractive_index": 2.063, "tauc_gap_ev": 5.357, "bulk_modulus_gpa": 95.658, "shear_modulus_gpa": 39.032, "electronic_dielectric_constant": 4.132, "hse06_gap_between_levels_at_gamma_ev": 5.28, "failures": [], "structure_from_the_learned_potential": {"cubic_cell_side_angstrom": 11.241, "positions_angstrom": {"Hf": [[7.107, 2.032, 6.952], [6.105, 2.445, 0.807], [6.899, 8.257, 9.654], [2.927, 5.388, 8.642], [1.196, 5.45, 0.184], [4.054, 10.764, 1.707], [1.144, 10.814, 2.451], [7.002, 10.182, 1.26], [7.714, 6.783, 6.112], [9.98, 1.015, 5.614], [9.822, 0.944, 2.33], [0.424, 6.389, 6.251], [7.339, 10.135, 6.376], [1.194, 11.019, 8.845], [10.118, 8.859, 7.519], [9.611, 3.859, 0.425], [4.203, 8.475, 7.068], [7.908, 3.805, 3.793], [9.584, 5.652, 8.948]], "La": [[4.549, 5.433, 1.232], [10.708, 8.626, 11.043], [1.819, 10.218, 5.546], [5.38, 8.402, 3.922], [8.878, 0.927, 9.663], [0.252, 2.923, 7.879], [6.415, 4.672, 9.401], [9.648, 8.967, 3.768], [4.822, 0.291, 8.642], [3.366, 8.392, 10.654], [4.529, 4.905, 5.526], [1.2, 3.479, 3.704], [4.989, 1.441, 4.308], [2.132, 7.213, 3.083], [1.987, 2.079, 0.074], [8.03, 6.582, 1.254]], "O": [[7.557, 5.704, 4.424], [2.345, 5.027, 1.841], [0.646, 8.423, 6.599], [0.881, 9.089, 3.524], [3.22, 8.248, 5.294], [10.732, 10.553, 1.333], [5.376, 9.912, 6.014], [10.624, 7.363, 8.801], [4.463, 6.181, 3.48], [6.841, 8.332, 2.082], [10.305, 10.18, 9.014], [2.929, 11.205, 3.548], [3.432, 3.194, 4.422], [0.326, 3.731, 0.91], [7.992, 9.357, 10.873], [9.029, 4.575, 2.288], [3.102, 5.979, 10.672], [7.962, 8.475, 7.741], [10.361, 5.78, 11.019], [6.82, 2.483, 8.88], [8.411, 10.803, 2.563], [10.704, 5.026, 7.354], [4.383, 1.56, 1.532], [9.473, 10.213, 6.108], [5.701, 10.71, 2.892], [9.232, 1.932, 7.307], [5.625, 7.043, 6.363], [0.676, 1.558, 2.291], [9.713, 7.248, 5.972], [9.551, 3.695, 9.606], [3.198, 7.334, 8.39], [9.716, 7.801, 1.853], [4.798, 3.585, 11.05], [0.463, 0.33, 6.998], [8.074, 6.613, 9.978], [2.26, 11.033, 0.798], [2.113, 5.301, 6.798], [7.406, 4.056, 0.28], [5.148, 10.093, 0.163], [6.992, 0.798, 0.172], [5.166, 1.465, 6.678], [6.679, 3.36, 5.461], [3.634, 8.735, 2.027], [0.158, 2.514, 5.534], [2.741, 1.029, 9.374], [1.493, 4.269, 9.644], [9.383, 1.898, 0.664], [1.285, 7.393, 0.751], [5.704, 7.037, 10.808], [7.22, 0.021, 8.06], [4.548, 4.57, 7.982], [10.836, 11.234, 4.02], [9.238, 2.228, 3.905], [0.693, 5.803, 4.411], [7.671, 0.675, 5.456], [0.175, 1.328, 9.747], [6.391, 3.07, 2.735], [2.986, 10.172, 7.599], [1.448, 9.407, 9.958], [7.954, 5.47, 7.635], [7.551, 8.579, 4.984], [5.291, 9.089, 8.767]]}}, "structure_relaxed_by_dft": {"cubic_cell_side_angstrom": 11.208, "positions_angstrom": {"Hf": [[7.11, 2.012, 6.994], [6.065, 2.451, 0.794], [6.89, 8.265, 9.613], [2.939, 5.359, 8.627], [1.191, 5.44, 0.198], [4.042, 10.727, 1.677], [1.131, 10.776, 2.403], [6.998, 10.171, 1.243], [7.671, 6.78, 6.101], [9.965, 1.012, 5.614], [9.797, 0.964, 2.347], [0.386, 6.343, 6.268], [7.302, 10.106, 6.353], [1.203, 10.992, 8.813], [10.084, 8.825, 7.475], [9.573, 3.869, 0.454], [4.168, 8.487, 7.038], [7.877, 3.768, 3.798], [9.538, 5.608, 8.915]], "La": [[4.549, 5.472, 1.225], [10.671, 8.59, 10.988], [1.797, 10.201, 5.504], [5.361, 8.39, 3.908], [8.9, 0.929, 9.665], [0.305, 2.94, 7.835], [6.399, 4.675, 9.393], [9.62, 8.95, 3.743], [4.854, 0.327, 8.732], [3.353, 8.377, 10.606], [4.683, 4.858, 5.477], [1.278, 3.451, 3.714], [5.024, 1.349, 4.383], [2.122, 7.189, 3.097], [2.043, 2.113, 0.07], [7.999, 6.576, 1.232]], "O": [[7.407, 5.643, 4.466], [2.353, 5.0, 1.833], [0.629, 8.397, 6.535], [0.874, 9.065, 3.495], [3.196, 8.236, 5.26], [10.673, 10.525, 1.31], [5.34, 9.931, 5.926], [10.632, 7.288, 8.701], [4.46, 6.161, 3.472], [6.818, 8.313, 2.06], [10.286, 10.143, 8.97], [2.926, 11.154, 3.509], [3.497, 3.158, 4.434], [0.305, 3.731, 0.945], [8.004, 9.356, 10.83], [8.969, 4.588, 2.311], [3.081, 5.986, 10.634], [7.941, 8.446, 7.711], [10.334, 5.77, 10.968], [6.77, 2.444, 8.924], [8.386, 10.792, 2.558], [10.54, 4.957, 7.271], [4.327, 1.54, 1.41], [9.437, 10.186, 6.084], [5.692, 10.699, 2.853], [9.22, 1.924, 7.306], [5.6, 7.08, 6.341], [0.677, 1.549, 2.281], [9.669, 7.216, 5.923], [9.458, 3.677, 9.609], [3.18, 7.3, 8.32], [9.702, 7.769, 1.843], [4.738, 3.604, 11.013], [0.454, 0.334, 6.972], [8.07, 6.633, 9.937], [2.254, 10.956, 0.754], [1.968, 5.164, 6.896], [7.332, 4.108, 0.323], [5.15, 10.052, 0.12], [6.95, 0.801, 0.158], [5.168, 1.442, 6.733], [6.673, 3.3, 5.47], [3.655, 8.681, 1.994], [0.202, 2.482, 5.511], [2.746, 1.059, 9.346], [1.509, 4.229, 9.658], [9.292, 1.922, 0.704], [1.282, 7.382, 0.756], [5.687, 7.016, 10.723], [7.235, 0.014, 8.051], [4.574, 4.596, 7.928], [10.81, 11.197, 4.013], [9.227, 2.226, 3.924], [0.725, 5.759, 4.434], [7.625, 0.678, 5.445], [0.186, 1.337, 9.719], [6.389, 2.988, 2.737], [2.959, 10.164, 7.59], [1.437, 9.37, 9.906], [7.875, 5.462, 7.621], [7.531, 8.562, 4.962], [5.291, 9.092, 8.701]]}}, "run_times": ["melt and quench on the learned potential PET-MAD-S 1.6 (with VASP's single points, to correct its pressure), 6 runs (97 atoms): 4,872 to 12,311 s each on 4 vCPUs (AMD EPYC, Intel Xeon).", "r²SCAN+rVV10 relaxation in VASP, 6 runs (97 atoms): 567 to 5,102 s each on 16 vCPUs (AMD EPYC, Intel Xeon).", "r²SCAN response to a field in VASP, 4 runs (97 atoms): 1,496 to 4,645 s each on 16 vCPUs (AMD EPYC, Intel Xeon).", "r²SCAN+rVV10 force constants in VASP, 4 runs (97 atoms): 1,140 to 1,672 s each on 16 vCPUs (AMD EPYC, Intel Xeon).", "r²SCAN+rVV10 elastic constants in VASP, 6 runs (97 atoms): 1,439 to 3,985 s each on 16 vCPUs (AMD EPYC, Intel Xeon).", "HSE06 levels in VASP, 4 runs (97 atoms): 322 to 660 s each on 16 vCPUs (AMD EPYC, Intel Xeon).", "r²SCAN optical spectrum in VASP, 4 runs (97 atoms): 1,257 to 1,383 s each on 16 vCPUs (AMD EPYC)."]}